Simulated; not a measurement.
{"formula": "MnCoP", "space_group": "Pnma", "property": "magnetocrystalline anisotropy and orbital moments", "method": {"name": "r²SCAN with spin–orbit coupling, in the projected form, by second variation, summed by tetrahedra, without the spins' canting", "program": "dft", "known_error": "On 20 ferromagnetic metals in our tests, given their measured structures and orders, it had the measured easy direction for 16 and the anisotropy constant within a factor of two for 10, but another order can reverse its sign. r²SCAN has no unique form for spins that can tilt. On 60 random magnets with small cells, in the DFT code but with smearing, older PAW data and coarser k-meshes, the spin–orbit part in its multicollinear form, which we trust less, differed from the projected form's by a median of 21%, and had the other sign for 6."}, "notes": ["The anisotropy field is 2K/M, the magnetic hardness is √(K/μ₀M²), and the bound on the energy product is for a coercivity as large as that field.", "The anisotropy is for 0 K, and includes the dipolar energy. We haven't tested the orbital moments against measurements.", "The remaining notes are on the crystal's structure and ground state.", "r²SCAN can give a metal moments that are too large, or that the real one lacks, and can choose the wrong order.", "r²SCAN's large moments on Mn made several metals' volumes over 5% too large in our tests."], "structure": {"cell": {"a": 5.926, "b": 3.45, "c": 6.631}, "sites": [["Mn", "4c", 0.0263, 0.25, 0.1683], ["Co", "4c", 0.1412, 0.25, 0.5659], ["P", "4c", 0.2689, 0.25, 0.8748]], "relaxed_in": "r²SCAN", "starting_structure": "a measured one from the Crystallography Open Database"}, "values": {"anisotropy_constant_MJ_per_m3": 0.17, "anisotropy_energy_meV_per_magnetic_atom": 0.035, "easy_axis": "b", "hard_axis": "c", "direction_is_clear_of_the_k_point_error": true, "anisotropy_field_T": 0.39, "magnetic_hardness_parameter": 0.42, "bound_on_the_energy_product_kJ_per_m3": 212, "spin_magnetisation_T": 1.08, "orbital_moments_μB": {"spins along b": {"Mn": 0.016}, "spins along a": {"Mn": 0.017}}}, "measured": ["Measured: net moment 1.01 μB/atom (from the magnetisation).", "Measured: saturation moment per atom 1.01 μB (powder, magnetization)."], "ground_state": {"method": "r²SCAN", "program": "dft", "energy_above_hull_meV_per_atom": 0, "magnetic_order": "ferromagnetic"}, "notes_on_the_results": {"notes": ["Spin–orbit coupling is added to the collinear state by second variation. In r²SCAN the spin moments within atomic spheres are Mn 3.14, Co 0.08, P −0.07 μB.", "The easiest direction is b. Spins along a cost 0.0349 meV per magnetic atom more, and along c, the hardest, 0.1280. The barrier between the first two is K = 0.165 MJ/m³, to within about 0.008 from the k-points and how they are summed.", "In meV per magnetic atom, the energy along a less that along b is made of +0.0263 from spin–orbit coupling in second variation with smearing, −0.0006 from removing the smearing and +0.0092 from the dipolar fields between the atoms (without a sample's shape). Half the change in each element's spin–orbit energy is Mn −0.0137, Co +0.0399, P −0.0002. That splits what two elements cause together equally between them, and would add up to the first part if second order were exact.", "Orbital moments are means over a site's atoms, projected on orthogonalised (Löwdin) atomic orbitals, in second variation, and positive where parallel to the atom's spin.", "The dipolar part is summed over the spin density of the run without spin–orbit coupling. It leaves out each atom's field on itself, taking an atom to be all the points that lie nearest to it. With touching spheres as the atoms, it would be +0.0088 meV per magnetic atom, in place of +0.0092.", "In its projected form, r²SCAN sees the spin density only along the direction that is being tested, so a tilt of the spins away from that direction has no exchange field. Symmetry lets the spins cant when they lie along some of these directions. The projected form leaves out the energy of that canting, which can exceed the whole anisotropy, and reverse its sign.", "The finest k-mesh has 3,024 points. The directions' energies are summed on it by tetrahedra, which have no smearing but converge more slowly with the k-mesh. The density, the spin and orbital moments and the elements' shares have a Gaussian smearing of 0.1 eV. The PAW data and the cutoff, of 561 eV, are the defaults of the DFT code."]}, "run_times": {"this_property": ["r²SCAN single point (12 atoms, 378 k-points, spin-polarised): 36 s on 8 vCPUs (Intel Xeon).", "NumPy and SciPy, dipolar sum over the spin density: 7 s on 8 vCPUs (Intel Xeon).", "r²SCAN single point with force-theorem magnetic anisotropy, continued from the converged state (12 atoms, 378 k-points, 3,024-point k-mesh for the non-self-consistent bands, spin-polarised): 6.0 min on 8 vCPUs (Intel Xeon).", "Together these used 53 vCPU-minutes."]}}